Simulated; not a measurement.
{"formula": "La2O3", "space_group": "Ia-3", "property": "a dopant's or impurity's charge states, levels and formation energy", "of": {"defect": "Cu on La's site", "site": ["La", "24d", 0.2789, 0, 0.25]}, "series": ["Guests on La's site in La2O3 (Ia-3)", "Cu on La's site in different crystals"], "results": {"r²SCAN": {"method": {"name": "r²SCAN supercell at one k-point, searched from several starting structures in PBEsol, corrected for its size, and set against HSE06's band edges", "program": "VASP 6.6.1 for the supercells and the alignment of the band edges, and our DFT code for the host's permittivities, gap in HSE06 and competing phases, with our own scripts for the search, the relaxations and the size correction", "known_error": "As it's run here, against 45 measured levels of 3d metals on a site (19 in Si or Ge), this method was 0.21 eV off on average, or 17% of the gap (101% at worst), and mostly too high, where guessing mid-gap is 24% off. Any that it didn't find in the gap (8) count as at its edge. That missed our pass mark, since it often mistook the change from one guest to another. As it's run here, 30 levels of 3d metals were 0.19 eV from measured ones on average, or 22% of their mean depth, and mostly too high. Any that it didn't find in the gap (1) count as at its edge. The tests of the method as it's run here weren't blind: the calculation, and our rules for which values count, were refined after results on those cases had been seen, though nothing was fitted to them. With earlier builds and no larger supercell, a blind test passed our mark on 28 levels of Ti to Cu, nearly all in tetrahedral semiconductors, whose depths were 0.18 eV from measured ones on average (21% of the mean depth), though both in gaps of over 3.5 eV were 0.8 eV too high. Formation energies were checked only for 8 interstitial 3d metals in Si, and were 0.43 eV (16%) from measured ones on average, and mostly too low.", "formation_energies": "They are VASP's, all lowered by 0.09 eV, which is our DFT code's difference from it on single points at a charge of −2, each with its own elements. That is because VASP's PAW files here are lighter. At a charge of +4 the shifted energy still lies about 0.23 eV above our DFT code's."}, "values": {"host_band_gap_in_HSE06_eV": 4.92, "stable_charges": [0, -1, -2], "further_charges_may_be_stable": true, "transition_levels": [{"charges": "0/-1", "above_valence_band_eV": 1.75, "below_conduction_band_eV": 3.18}, {"charges": "-1/-2", "above_valence_band_eV": 2.17, "below_conduction_band_eV": 2.76}], "formation_energy_with_fermi_level_at_valence_band_top_eV": {"0": 2.56, "-1": 4.31, "-2": 6.48, "-3": 11.42, "-4": 16.48}, "formation_energy_with_fermi_level_in_mid_gap_eV": 1.55, "growth_for_these_energies": {"favours_the_defect": "most", "chemical_potentials_from_elements_at_0_K_eV": {"Cu": -0.62, "La": -7.53}, "in_equilibrium_with": ["O₂ gas at 1000 K and 1 bar", "solid La₄CuO₇ from Alexandria"]}, "unpaired_electrons": {"0": 0, "-1": 1, "-2": 0}, "capture_of_a_carrier": {"charge_before": -1, "captures": "electron", "zero_phonon_line_eV": 2.76, "relaxation_energy_eV": 1.49, "mean_phonon_energy_meV": null, "huang_rhys_factor": null, "classical_barrier_to_nonradiative_capture_eV": null, "emission_peak_if_radiative_eV": 1.27, "emission_width_at_300_K_eV": null}}, "bader_charges": {"method": "Bader's partition of r²SCAN's density in our DFT code, on VASP's structures and spins, in units of e. They are usually much smaller than formal charges.", "by_the_cell's_charge": {"+4": {"guest": 1.34, "atom_that_it_replaces": 2.1, "nearest_neighbours": [{"element": "O", "count": 5, "mean_charge": -0.96, "in_the_perfect_crystal": -1.4}]}, "+3": {"guest": 1.26, "atom_that_it_replaces": 2.1, "nearest_neighbours": [{"element": "O", "count": 4, "mean_charge": -0.99, "in_the_perfect_crystal": -1.4}]}, "+2": {"guest": 1.26, "atom_that_it_replaces": 2.1, "nearest_neighbours": [{"element": "O", "count": 4, "mean_charge": -1.09, "in_the_perfect_crystal": -1.4}]}, "+1": {"guest": 1.25, "atom_that_it_replaces": 2.1, "nearest_neighbours": [{"element": "O", "count": 4, "mean_charge": -1.09, "in_the_perfect_crystal": -1.4}]}, "0": {"guest": 1.24, "atom_that_it_replaces": 2.1, "nearest_neighbours": [{"element": "O", "count": 4, "mean_charge": -1.23, "in_the_perfect_crystal": -1.4}]}, "−1": {"guest": 1.02, "atom_that_it_replaces": 2.1, "nearest_neighbours": [{"element": "O", "count": 3, "mean_charge": -1.31, "in_the_perfect_crystal": -1.4}]}, "−2": {"guest": 0.52, "atom_that_it_replaces": 2.1, "nearest_neighbours": [{"element": "O", "count": 2, "mean_charge": -1.32, "in_the_perfect_crystal": -1.4}]}}}, "second_code": {"method": "Our DFT code repeated the stable states in r²SCAN as single points on VASP's structures and spins, with its own PAW files and its own energies of the elements. It then searched each for a lower electronic state, with the spin free and the atoms held. The structures, the band edges, any change in a larger supercell and any hydrogen-like estimate are taken from the first calculation, so those aren't checked.", "levels_above_valence_band": {"(0/−1)": {"VASP_eV": 1.75, "dft_eV": 1.79, "difference_as_percent_of_the_gap": 0.9}, "(−1/−2)": {"VASP_eV": 2.17, "dft_eV": 2.2, "difference_as_percent_of_the_gap": 0.7}}, "formation_energy_from_the_elements_in_mid_gap": {"VASP_eV": 8.56, "dft_eV": 8.46, "difference_as_percent": -1.1}, "search_by_charge": {"+4": "It found no state more than 0.05 eV lower.", "+3": "It found no state more than 0.05 eV lower.", "+2": "It found no state more than 0.05 eV lower.", "+1": "It found no state more than 0.05 eV lower.", "0": "It found no state more than 0.05 eV lower.", "−1": "It found no state more than 0.05 eV lower.", "−2": "It found no state more than 0.05 eV lower."}}, "g0w0": {"method": "Our DFT code ran G₀W₀ from r²SCAN, without spin–orbit coupling, on the host's own cell, with a k-mesh of 2×2×2, and on the defect's closed shells, with the supercell's 80 sites and one k-point. A closed shell's quasiparticle gives the level with the atoms held, and our own code corrects that for the cell's size, taking its charge as a point. VASP's energy of the relaxation that follows is added where an electron leaves, and subtracted where one arrives. A level that takes several electrons at once is the mean of its steps. These levels weren't converged in the cell's size or checked against measurements, and a d or f level can depend strongly on the functional from which G₀W₀ starts.", "host's_gap_eV": 5.26, "levels": {"(0/−1)": {"r²SCAN's_level_as_percent_of_HSE06's_gap": 35, "G₀W₀'s_level_above_its_valence_band_eV": 1.81, "as_percent_of_its_gap": 34, "steps": [{"from_charge": 0, "to_charge": -1, "G₀W₀'s_level_with_the_atoms_held_eV": 2.94, "r²SCAN's_relaxation_energy_eV": 1.14}]}, "(−1/−2)": {"r²SCAN's_level_as_percent_of_HSE06's_gap": 44, "G₀W₀'s_level_above_its_valence_band_eV": 2.15, "as_percent_of_its_gap": 41, "steps": [{"from_charge": -2, "to_charge": -1, "G₀W₀'s_level_with_the_atoms_held_eV": 0.89, "r²SCAN's_relaxation_energy_eV": 1.27}]}}}}, "HSE06": {"method": {"name": "HSE06 supercell at one k-point, with the atoms relaxed from where r²SCAN left them after a search in PBEsol, and also from where the other hybrid did, and corrected for its size", "program": "Our DFT code, after the semilocal runs in VASP 6.6.1, with our own scripts for the search, the relaxations and the size correction", "known_error": "As it's run here, against 45 measured levels of 3d metals on a site (19 in Si or Ge), this method was 0.18 eV off on average, or 16% of the gap (101% at worst), where guessing mid-gap is 24% off. Any that it didn't find in the gap (7) count as at its edge. That missed our pass mark, since it often mistook the change from one guest to another. As it's run here, 30 levels of 3d metals were 0.18 eV from measured ones on average, or 21% of their mean depth. Any that it didn't find in the gap (5) count as at its edge. The tests of the method as it's run here weren't blind: the calculation, and our rules for which values count, were refined after results on those cases had been seen, though nothing was fitted to them."}, "values": {"host_band_gap_eV": 4.94, "stable_charges": null, "transition_levels": [{"charges": "+2/0", "above_valence_band_eV": null, "below_conduction_band_eV": null}, {"charges": "0/-1", "above_valence_band_eV": 1.34, "below_conduction_band_eV": 3.61}, {"charges": "-1/-2", "above_valence_band_eV": 2.26, "below_conduction_band_eV": 2.69}], "capture_of_a_carrier": {"charge_before": -1, "captures": "electron", "zero_phonon_line_eV": 2.69, "relaxation_energy_eV": 1.75, "mean_phonon_energy_meV": null, "huang_rhys_factor": null, "classical_barrier_to_nonradiative_capture_eV": null, "emission_peak_if_radiative_eV": 0.94, "emission_width_at_300_K_eV": null}}}, "DD-RSH-CAM": {"method": {"name": "DD-RSH-CAM supercell at one k-point, with the atoms relaxed from where r²SCAN left them after a search in PBEsol, and corrected for its size", "program": "Our DFT code, after the semilocal runs in VASP 6.6.1, with our own scripts for the search, the relaxations and the size correction", "known_error": "As it's run here, against 42 measured levels of 3d metals on a site (19 in Si or Ge), this method was 0.23 eV off on average, or 19% of the gap (89% at worst), where guessing mid-gap is 24% off. Any that it didn't find in the gap (7) count as at its edge. That missed our pass mark, since it often mistook the change from one guest to another. It gave no value for 3 more. As it's run here, 27 levels of 3d metals were 0.44 eV from measured ones on average, or 51% of their mean depth. We count that as a miss. Any that it didn't find in the gap (7) count as at its edge. It gave no value for 3 more, which may be the harder ones. The tests of the method as it's run here weren't blind: the calculation, and our rules for which values count, were refined after results on those cases had been seen, though nothing was fitted to them."}, "values": {"stable_charges": null, "transition_levels": null}}}, "agreement": "This defect has no settled list of stable charges in HSE06 or DD-RSH-CAM, so the functionals aren't compared on those, or on whether it has donor or acceptor levels. Of the levels that can be compared, (0/−1) differs most: r²SCAN and HSE06 put it 36% and 27% of the way up their gaps, and differ by 9% of the gap. Levels that aren't settled in HSE06 and DD-RSH-CAM are left out of this comparison, and may differ more. These results aren't independent: the hybrids start from r²SCAN's structures and spins, or from each other's, and try no other charge, and r²SCAN takes HSE06's band edges.", "formation_energy_from_the_elements_in_mid_gap": {"about": "The guest comes from its element at 0 K, and any atom that it replaces returns to its own, so no compound limits their chemical potentials. The Fermi level is in the middle of HSE06's gap, and each method has its own lowest charge there. The elements have r²SCAN's structures and magnetic orders in each method, but for weak moments and moves worth under 0.05 eV, and any change that r²SCAN found in a larger supercell is added in each. Unless it's noted otherwise, the r²SCAN and rev-vdW-DF2 values are VASP's, shifted by our DFT code's difference from it on single points in r²SCAN. The HSE06 value comes from the same code and supercells as its levels, with no dispersion forces. The rev-vdW-DF2 value comes from single points in VASP on r²SCAN's structures and spins, at each charge within 0.5 eV of the lowest in r²SCAN. HSE06's and rev-vdW-DF2's formation energies haven't been checked against measurements.", "r²SCAN": {"program": "VASP, shifted towards our DFT code", "charge": -2, "energy_eV": 8.46}, "HSE06": {"no_value": "It isn't settled in this method."}, "rev-vdW-DF2": {"program": "VASP, shifted towards our DFT code", "charge": -2, "energy_eV": 7.87}, "agreement": {"on_the_sign": "they agree", "spread_eV": 0.59, "spread_as_percent_of_the_mean_size": 7}}, "explaining_quantities": {"about": "These are for the first supercell, and the charges that came out stable, except those whose energy is only an estimate. Each functional relaxes from the last one's structure, and stops once it's predicted to gain under 8 meV more (16 in r²SCAN, after its first step), so distances may be a few hundredths of an Å off its own minimum, or still the last one's. One k-point can split bonds that should be equal, by as much as 6% for a soft centre in a narrow gap, and so a splitting of that size doesn't show a real distortion. A guest's move off its site may be false too. Orbitals are Kohn–Sham ones at the supercell's one k-point, which misses the band edges, and count from that functional's own valence-band top with no correction for the cell's charge, so they aren't transition levels. The nearest atoms needn't all be bonded.", "host_band_edges_on_r²SCAN's_structure_with_the_mean_potentials_aligned": {"r²SCAN": {"valence_band_top_eV": 0.0, "conduction_band_bottom_eV": 3.9}, "HSE06": {"valence_band_top_eV": -0.68, "conduction_band_bottom_eV": 4.25}}, "host_static_permittivity_in_r²SCAN_principal_values": [17.3, 17.3, 17.3], "r²SCAN": {"moments_and_shares": "within VASP's atomic spheres", "nearest_atoms_of_the_replaced_atom_Å": {"O": [2.42, 2.42, 2.42, 2.42, 2.5, 2.5]}, "by_charge": {"+4": {"is_settled": false, "nearest_atoms_Å": {"O": [1.88, 1.88, 1.88, 1.89, 2.19, 2.87]}, "guest_off_its_site_Å": 0.8, "largest_move_of_a_host_atom_Å": 1.66, "the_cell's_moment_μB": 2, "moment_on_the_guest_μB": 0.16, "highest_filled_orbital": {"eV": -0.06, "percent_on_the_guest": 6}, "lowest_empty_orbital": {"eV": 0.42, "percent_on_the_guest": 16}}, "+3": {"is_settled": false, "nearest_atoms_Å": {"O": [1.83, 1.85, 1.87, 1.92, 2.56], "La": [3.23]}, "guest_off_its_site_Å": 0.93, "largest_move_of_a_host_atom_Å": 1.34, "the_cell's_moment_μB": 1, "moment_on_the_guest_μB": 0.06, "highest_filled_orbital": {"eV": 0.02, "percent_on_the_guest": 0}, "lowest_empty_orbital": {"eV": 0.29, "percent_on_the_guest": 9}}, "+2": {"is_settled": false, "nearest_atoms_Å": {"O": [1.9, 1.92, 1.92, 1.94, 2.72], "La": [3.26]}, "guest_off_its_site_Å": 0.84, "largest_move_of_a_host_atom_Å": 1.48, "the_cell's_moment_μB": 2, "moment_on_the_guest_μB": 0.8, "highest_filled_orbital": {"eV": 0.16, "percent_on_the_guest": 27}, "lowest_empty_orbital": {"eV": 0.57, "percent_on_the_guest": 40}}, "+1": {"is_settled": false, "nearest_atoms_Å": {"O": [1.8, 1.85, 1.85, 1.85], "La": [3.24, 3.25]}, "guest_off_its_site_Å": 1.14, "largest_move_of_a_host_atom_Å": 2.14, "the_cell's_moment_μB": 1, "moment_on_the_guest_μB": -0.04, "highest_filled_orbital": {"eV": 0.05, "percent_on_the_guest": 0}, "lowest_empty_orbital": {"eV": 0.58, "percent_on_the_guest": 0}}, "0": {"nearest_atoms_Å": {"O": [1.9, 1.9, 1.92, 1.92], "La": [3.26, 3.27]}, "guest_off_its_site_Å": 0.99, "largest_move_of_a_host_atom_Å": 0.32, "the_cell's_moment_μB": 0, "highest_filled_orbital": {"eV": 0.0, "percent_on_the_guest": 1}, "lowest_empty_orbital": {"eV": 1.37, "percent_on_the_guest": 47}}, "-1": {"nearest_atoms_Å": {"O": [1.87, 1.88, 1.95, 3.25], "La": [3.21, 3.22]}, "guest_off_its_site_Å": 1.11, "largest_move_of_a_host_atom_Å": 0.45, "the_cell's_moment_μB": 1, "moment_on_the_guest_μB": 0.57, "highest_filled_orbital": {"eV": 0.24, "percent_on_the_guest": 47}, "lowest_empty_orbital": {"eV": 1.66, "percent_on_the_guest": 65}}, "-2": {"nearest_atoms_Å": {"O": [1.79, 1.79], "La": [3.29, 3.29, 3.3, 3.31]}, "guest_off_its_site_Å": 1.56, "largest_move_of_a_host_atom_Å": 0.43, "the_cell's_moment_μB": 0, "highest_filled_orbital": {"eV": 0.83, "percent_on_the_guest": 68}, "lowest_empty_orbital": {"eV": 4.16, "percent_on_the_guest": 7}}}}, "HSE06": {"moments_and_shares": "Hirshfeld's and Voronoi's, in our DFT code", "nearest_atoms_of_the_replaced_atom_Å": {"O": [2.42, 2.42, 2.42, 2.43, 2.5, 2.5]}, "by_charge": {"+4": {"is_settled": false, "nearest_atoms_Å": {"O": [1.78, 1.84, 1.84, 1.84, 2.95, 3.16]}, "guest_off_its_site_Å": 1.14, "largest_move_of_a_host_atom_Å": 1.96, "the_cell's_moment_μB": 2, "moment_on_the_guest_μB": -0.03, "highest_filled_orbital": {"eV": -0.08, "percent_on_the_guest": 0}, "lowest_empty_orbital": {"eV": 2.23, "percent_on_the_guest": 1}}, "+2": {"is_settled": false, "nearest_atoms_Å": {"O": [1.93, 1.95, 1.95, 2.1, 2.77], "La": [3.13]}, "guest_off_its_site_Å": 0.97, "largest_move_of_a_host_atom_Å": 1.4, "the_cell's_moment_μB": 2, "moment_on_the_guest_μB": 0.73, "highest_filled_orbital": {"eV": 0.04, "percent_on_the_guest": 5}, "lowest_empty_orbital": {"eV": 2.17, "percent_on_the_guest": 2}}, "0": {"is_settled": false, "nearest_atoms_Å": {"O": [1.88, 1.88, 1.9, 1.9], "La": [3.26, 3.26]}, "guest_off_its_site_Å": 1.0, "largest_move_of_a_host_atom_Å": 0.34, "the_cell's_moment_μB": 0, "highest_filled_orbital": {"eV": 0.0, "percent_on_the_guest": 0}, "lowest_empty_orbital": {"eV": 2.76, "percent_on_the_guest": 42}}, "-1": {"is_settled": false, "nearest_atoms_Å": {"O": [1.88, 1.89, 1.94, 3.26], "La": [3.21, 3.22]}, "guest_off_its_site_Å": 1.07, "largest_move_of_a_host_atom_Å": 0.46, "the_cell's_moment_μB": 1, "moment_on_the_guest_μB": 0.7, "highest_filled_orbital": {"eV": 0.01, "percent_on_the_guest": 1}, "lowest_empty_orbital": {"eV": 3.38, "percent_on_the_guest": 64}}, "-2": {"is_settled": false, "nearest_atoms_Å": {"O": [1.8, 1.8], "La": [3.31, 3.31, 3.33, 3.33]}, "guest_off_its_site_Å": 1.55, "largest_move_of_a_host_atom_Å": 0.45, "the_cell's_moment_μB": 0, "highest_filled_orbital": {"eV": 0.44, "percent_on_the_guest": 48}, "lowest_empty_orbital": {"eV": 5.23, "percent_on_the_guest": 9}}}}}, "structure": {"host": {"relaxed_in": "r²SCAN", "relaxed_by": "our DFT code", "cell": {"a": 11.379}, "sites": [["La", "8a", 0, 0, 0], ["La", "24d", 0.2789, 0, 0.25], ["O", "48e", 0.102, 0.1393, 0.6285]], "starting_structure": "a calculated one from the Materials Project"}, "defect_in_r²SCAN": {"supercell_vectors_Å": [[0.0, 0.0, -11.379], [0.0, 11.379, 0.0], [11.379, 0.0, 0.0]], "the_16_nearest_atoms_from_the_guest_by_charge_Å": {"+4, not settled": [["O", -1.38, 0.26, 1.25], ["O", 1.24, 0.71, 1.23], ["O", -1.03, -1.16, -1.07], ["O", 1.09, 0.53, -1.45], ["O", 0.84, -2.01, 0.2], ["O", 0.94, -2.26, 1.5], ["La", -0.16, 1.75, 2.95], ["La", 2.72, 2.08, -0.22], ["La", -2.95, 2.07, 0.42], ["La", -0.16, 2.4, -2.71], ["La", 2.82, -0.63, -2.79], ["O", -1.8, 3.39, -1.26], ["La", -2.95, -0.65, -2.73], ["O", 1.26, 3.73, -1.14], ["O", -1.4, 3.43, 1.78], ["La", 2.8, -0.71, 2.96]], "+3, not settled": [["O", 1.14, 1.34, 0.5], ["O", -1.55, 1.0, 0.16], ["O", 0.98, -1.4, 0.77], ["O", -0.63, -1.16, -1.4], ["O", 0.53, -1.53, -1.99], ["La", -0.35, 2.52, 1.99], ["La", 2.6, -0.04, 1.99], ["O", 1.14, 1.57, -2.89], ["La", -3.16, -0.09, 1.92], ["La", -0.35, -3.22, 1.94], ["O", -1.56, -1.49, 3.1], ["O", 1.08, 1.13, 3.54], ["La", 2.44, 2.74, -1.3], ["La", 2.57, -2.91, -0.51], ["O", -2.0, 1.54, 3.35], ["O", 4.0, -1.21, 0.34]], "+2, not settled": [["O", -0.33, -0.94, -1.62], ["O", 1.21, 1.41, 0.47], ["O", -1.61, 1.0, 0.33], ["O", 0.95, -1.4, 0.93], ["O", 0.92, -1.52, -2.05], ["La", -0.33, 2.53, 2.03], ["La", 2.59, 0.01, 2.04], ["O", 1.19, 1.69, -2.86], ["La", -3.15, -0.02, 2.01], ["La", -0.35, -3.17, 2.04], ["La", 2.52, -2.84, -0.43], ["O", -1.57, -1.45, 3.21], ["La", 2.46, 2.8, -1.23], ["O", 1.09, 1.18, 3.59], ["O", 4.0, -1.16, 0.42], ["La", -3.13, 2.85, -0.52]], "+1, not settled": [["O", -1.35, 0.17, 1.18], ["O", 1.29, -0.43, -1.24], ["O", -1.39, 0.08, -1.22], ["O", 1.07, -0.29, 1.48], ["La", 2.71, -1.74, 0.31], ["La", -0.19, -1.42, -2.92], ["La", -0.24, -2.03, 2.78], ["La", -3.0, -1.71, -0.27], ["O", 1.64, 2.97, 1.54], ["O", 1.33, 2.83, -2.04], ["O", 1.19, -3.38, 1.23], ["O", -1.45, -3.07, -1.69], ["O", -1.89, -3.08, 1.36], ["La", 2.66, 1.2, 2.74], ["La", 2.64, 1.16, -2.8], ["O", 4.13, -0.03, 1.23]], "0": [["O", 0.35, -1.4, -1.24], ["O", 0.35, 1.4, 1.24], ["O", -0.02, -1.28, 1.43], ["O", -0.02, 1.28, -1.43], ["La", 1.56, -0.02, 2.87], ["La", 1.56, 0.02, -2.87], ["La", 1.56, 2.85, -0.34], ["La", 1.56, -2.85, 0.34], ["O", -2.87, 1.31, 1.4], ["O", -2.87, -1.31, -1.4], ["O", 3.01, 1.18, -1.27], ["O", 3.01, -1.18, 1.28], ["La", -1.36, -2.43, -2.75], ["La", -1.36, 2.43, 2.76], ["La", -1.34, 3.12, -2.79], ["La", -1.34, -3.12, 2.79]], "-1": [["O", -1.49, -0.07, -1.13], ["O", 0.94, -0.33, 1.59], ["O", 1.35, -0.57, -1.28], ["La", -0.25, -1.45, -2.86], ["La", 2.66, -1.77, 0.4], ["O", -1.71, 2.36, 1.43], ["La", -3.06, -1.75, -0.27], ["La", -0.22, -2.06, 2.89], ["O", 1.29, 2.79, -1.95], ["O", 1.73, 2.98, 1.64], ["O", -1.9, -2.99, 1.44], ["O", -1.5, -3.13, -1.65], ["O", 1.17, -3.42, 1.32], ["La", 2.59, 1.12, -2.75], ["La", 2.59, 1.16, 2.81], ["La", -3.01, 1.15, -2.75]], "-2": [["O", -0.15, 1.22, 1.31], ["O", -0.15, -1.21, -1.31], ["La", -1.61, 0.0, 2.87], ["La", -1.61, 0.01, -2.87], ["La", -1.61, -2.87, -0.32], ["La", -1.61, 2.87, 0.32], ["O", -2.77, -1.61, 1.4], ["O", -2.77, 1.62, -1.4], ["O", 2.73, -1.65, 1.98], ["O", 2.73, 1.66, -1.99], ["O", -3.19, -1.46, -1.69], ["O", -3.19, 1.47, 1.69], ["La", 1.29, 2.5, 2.81], ["La", 1.29, -2.49, -2.82], ["O", 3.15, 1.87, 1.58], ["O", 3.16, -1.86, -1.6]]}}}, "notes": {"on all the methods": ["Charges from +4 to −4 were calculated, in a supercell of 80 atoms whose images lie 11.4 Å apart. There, at one mean-value k-point, away from Γ, VASP relaxed 230 defect structures with PBEsol, and then, with r²SCAN, the best at each charge that the defect held. A relaxation stops, often at its first step in the second functional, once it is predicted to gain under 4 meV more in the first or 8 meV in the second (16 after its first step), and that gain is counted. One that runs out of steps may have up to 50 meV left. The size correction (after Kumagai and Oba) uses a static permittivity of 17.3. Of the structures in PBEsol, 108 began from random distortions on the reported site, at charges of +4, +3, +2, +1, 0, −1, −2, −3 and −4, and 24 of these came to no usable end. Where PBEsol left other forms near the best there, the lowest few were relaxed in r²SCAN too. Last, 22 in PBEsol began from the best structure of a nearby charge. That stage, with its finds carried to nearby charges, lowered the first supercell's own state by 0.08 eV at −1. Each of two sites of La had its own search through the charges. The numbers here are for the site La2, on which the defect costs least in r²SCAN, to within 0.05 eV, at a charge of 0.", "With r²SCAN, VASP also ran the states that are stable or nearly so in a larger supercell, of 160 atoms whose images lie 16.1 Å apart, but not every run there finished and came to rest. So they all keep the first cell's energies.", "An element's sites are numbered in the order in which the structure lists them.", "Every value leaves out spin–orbit coupling, which in r²SCAN hardly changes the host's gap.", "The host was relaxed with its symmetry kept. On a coarser k-mesh that both codes took, VASP's gap with the supercell's PAW files differs from our DFT code's in HSE06 by +0.018 eV (+0.4%), and in DD-RSH-CAM by −0.001 eV (+0.0%).", "DD-RSH-CAM's share of exact exchange comes from the electronic permittivity in r²SCAN, and wasn't made self-consistent. Fitted to the screening in the random-phase approximation on r²SCAN's bands, its inverse range is 1.35 Å⁻¹.", "The search can still miss a lower structure. In 91 settled defects of a random sample, twelve further random starting structures at each charge that they held lowered the least energy at some Fermi level by over 0.1 eV in 11, in r²SCAN's first supercell. The median of those falls was 0.4 eV (17% of the gap), and the largest 1.9 eV. Counting unstable charges too, 27 of 424 states fell by over 0.1 eV. This record's values include no such further random structures.", "At a charge of −1, the stage with random starts replaced the search's earlier state, for a gain of under 0.5 eV. That earlier state didn't go on to any larger supercell or hybrid, where it could be the lower. ", "To scale any error here, 0.1 eV is 2% of this crystal's gap in HSE06. The tests and other runs of ours that the methods' notes cite mostly used earlier builds of the programs."], "on r²SCAN": ["Aligned by the mean electrostatic potential, HSE06's valence-band top lies 0.67 eV below r²SCAN's, and its conduction-band bottom 0.35 eV above r²SCAN's, whose gap is 3.90 eV with the supercell's settings. Unless it is said below, a deep level stays put while those edges move, so its depth changes by that edge's shift.", "At a charge of −2, it has 2 O at 1.79 Å, where La had 6 O at 2.42 to 2.50 Å (of which 4 O are now 3.76 to 4.00 Å away), and lies 1.6 Å off the site. At a charge of −1, with one unpaired electron and 62% of the atoms' spin on one Cu, it has 3 O at 1.87 to 1.95 Å, where La had 6 O at 2.42 to 2.50 Å (of which 3 O are now 3.25 to 3.81 Å away), and lies 1.1 Å off the site. At a charge of 0, it has 4 O at 1.91 Å, where La had 6 O at 2.42 to 2.50 Å (of which 2 O are now 3.45 Å away), and lies 1.0 Å off the site. At a charge of +1, with one unpaired electron and 54% of the atoms' spin on one O, it has 4 O at 1.80 to 1.85 Å, where La had 6 O at 2.42 to 2.50 Å (of which 2 O are now 3.73 Å away), and lies 1.1 Å off the site, and one O atom has moved 2.1 Å off its site. At a charge of +2, with two unpaired electrons and 43% of the atoms' spin on one Cu, it has 4 O at 1.90 to 1.94 Å, where La had 6 O at 2.42 to 2.50 Å (of which 2 O are now 2.72 to 3.53 Å away), and lies 0.8 Å off the site, and one O atom has moved 1.5 Å towards the defect's site, and two O have formed a bond of 1.44 Å.", "At a charge of −4 it or the atoms near it can rearrange, but the best such structure that was found misses being stable by 0.15 eV where it comes nearest: it has 2 O at 2.22 to 2.27 Å, where La had 6 O at 2.42 to 2.50 Å (of which 4 O are now 3.19 to 4.37 Å away), and lies 1.6 Å off the site, and one O atom has moved 0.8 Å away from the defect's site.", "At a charge of −1 the defect can capture an electron from the conduction-band bottom, which frees 2.76 eV. The atoms then rearrange, by 15.2 amu^½ Å in mass-weighted distance, and give 1.49 eV to phonons, so the emission peaks at 1.27 eV. Of that relaxation, 0.34 eV is the correction for the cell's size, mostly for the ions' polarisation beyond it. The motion and its forces are only those within the cell. An atom moves by 1.5 Å or more, even to the nearest copy of the final structure. Any error in HSE06's gap passes into these energies. So this capture's relaxation probably includes a step from one well to another, which one pair of parabolas doesn't describe, and no phonon energy, Huang–Rhys factor, barrier or width is given. This isn't the light of a transition within Cu's own d or f shells, which wasn't calculated. In our tests of an earlier version of this method in GaN, emission peaks were 0.15 to 0.9 eV too low, or 4 to 26% of its gap.", "Where Cu has a partly filled d or f shell, its levels are less sure, since r²SCAN misplaces such a shell. The spin isn't settled, since with three unpaired electrons the charge of +3 lies only about 0.10 eV higher than with one. Much of the conduction-band bottom lies on La, whose 4f levels r²SCAN misplaces, so the defect's levels are less sure than usual. No sure result came of the search for a distortion that traps a hole at a charge of −4, so a lower state at a charge of −3 may have been missed.", "The levels on the other site are only for information, and are from r²SCAN's energies, counted from HSE06's valence-band top. On La1 it costs 0.25 eV more in mid-gap, and has (+3/+2) at 0.47 eV; (+2/0) at 1.05 eV; (0/−1) at 1.17 eV; (−1/−2) at 2.40 eV; (−2/−3) at 4.84 eV.", "These further numbers aren't settled. At a charge of −3 the search for a trapped hole found one that is bound by 4.43 eV, but its level reached the gap's other edge, where this method can't follow it.", "At a charge of +4 the last hole lies on the host, is repelled by the defect, and is bound by less than the valence-band top moves from r²SCAN to HSE06, so that charge isn't counted. At a charge of +1, but for the move of the valence-band top to HSE06's, holes are bound hardly more deeply than in the perfect crystal, if at all, and may lie on the host. So that charge isn't counted. Whether a charge more positive than 0 is stable isn't known, since that turns on an energy that this method can't give.", "These numbers aren't settled, and are only for information. With the Fermi level at the valence-band top, the formation energy came out at −0.01 eV at a charge of +4, 0.38 eV at +3, 1.07 eV at +2 and 1.79 eV at +1. Counted from the valence-band top, the runs put the level (+4/+3) at 0.40 eV, the level (+3/+2) at 0.69 eV, the level (+2/+1) at 0.72 eV and the level (+1/0) at 0.78 eV.", "O₂ is taken as no richer than at 1000 K and 1 bar, and all else is at 0 K. With the Fermi level less than 1.69 eV below the conduction-band bottom its energy is below zero, so it would form until it had pushed the Fermi level back.", "The size correction reaches 2.0 eV, so the energy at a charge of −4 is less sure. HSE06 often makes so wide a gap too narrow, by a few tenths of an eV or, in the widest, by over 2 eV, so levels may lie further from one edge or both than is given, and one just inside the true gap may be missed. The edges' error also passes into the formation energies of charged states, and of those with a shallow or localised carrier.", "The chemical potentials rest on energies at 0 K in r²SCAN, by our DFT code, of the elements, the host and any competing phases, each relaxed within its symmetry and searched for lower magnetic states in small cells. Those phases were picked from lists of known and predicted crystals by earlier calculations and learned potentials' estimates, so one may have been missed. Unmeasured cells that seem to be only the host with a little of the guest weren't counted.", "The potentials depend on a compound of which our lists have no measured structure. If it isn't really so stable, the defect would usually cost less.", "By these energies, which may misrank them, this crystal lies at least 2 meV per atom above another form of its formula. Competing phases that are at least four fifths that formula were raised by as much for that part of their atoms, or that difference would count many times over.", "Only the nearest neighbours are listed, so longer bonds may be left out."], "on HSE06": ["Our DFT code then relaxed the perfect cell and 13 of the defect's structures in HSE06, on the same lattice. The perfect cell's atoms moved by up to 0.01 Å, which gained 0.01 eV, and the defect's structures were given the same moves beforehand. The valence-band top and the gap of 4.94 eV are HSE06's by our DFT code for the crystal's own cell, whose atoms were relaxed likewise, but on a k-mesh and with its symmetry kept. That widened the gap by 0.02 eV.", "The study in r²SCAN has these doubts. At a charge of +4 the last hole lies on the host, is repelled by the defect, and is bound by less than the valence-band top moves from r²SCAN to HSE06, so that charge isn't counted. At a charge of +1, but for the move of the valence-band top to HSE06's, holes are bound hardly more deeply than in the perfect crystal, if at all, and may lie on the host. So that charge isn't counted. Whether a charge more positive than 0 is stable isn't known, since that turns on an energy that this method can't give. The hybrid started only from its structures and what those became in the other hybrid, so a level beside a charge of +1 isn't settled here either.", "A charge of +4 isn't counted, since in r²SCAN the last carrier at +4 lies on the host, and is repelled by the defect.", "At each structure's end our DFT code searched for a lower electronic state, with the net spin free. The atoms were held in that search, so it can miss a state that is lower only once they have moved. For the states that count it found none more than 0.03 eV lower.", "At a charge of +3 the defect was also relaxed from the structure and spin that it has in DD-RSH-CAM, which gave no clearly lower state that it holds tightly.", "As the Fermi level rises through the gap, the defect's charge seems to go from +4 to +2, then 0, then −1, then −2. (+4/+2) isn't settled, and came out 0.63 eV above the valence-band top and 4.31 eV below the conduction-band bottom. It takes more than one electron at once (negative U), and there the charge +3 lies 0.27 eV higher. (+2/0) isn't settled, and came out 1.06 eV above the valence-band top and 3.88 eV below the conduction-band bottom. It takes more than one electron at once (negative U), and there the charge +1 lies 0.29 eV higher. (0/−1) lies 1.34 eV above the valence-band top and 3.61 eV below the conduction-band bottom. (−1/−2) lies 2.26 eV above the valence-band top and 2.69 eV below the conduction-band bottom.", "Counting from the valence-band top, the study from r²SCAN's energies, in HSE06's gap of 4.92 eV on r²SCAN's structure, has (+4/+3) at 0.39 eV; (+3/+2) at 0.69 eV; (+2/+1) at 0.72 eV; (+1/0) at 0.78 eV; (0/−1) at 1.75 eV; (−1/−2) at 2.17 eV. Not all of that study's levels are settled.", "At a charge of −2, it has 2 O at 1.80 Å, where La had 6 O at 2.42 to 2.50 Å (of which 4 O are now 3.76 to 3.99 Å away), and lies 1.5 Å off the site. At a charge of −1, with one unpaired electron and 70% of the atoms' spin on one Cu, it has 3 O at 1.88 to 1.94 Å, where La had 6 O at 2.42 to 2.50 Å (of which 3 O are now 3.26 to 3.78 Å away), and lies 1.1 Å off the site. At a charge of 0, it has 4 O at 1.89 Å, where La had 6 O at 2.42 to 2.50 Å (of which 2 O are now 3.50 Å away), and lies 1.0 Å off the site. At a charge of +2, with two unpaired electrons and 84% of the atoms' spin on one Cu and two O, it has 4 O at 1.93 to 2.10 Å, where La had 6 O at 2.42 to 2.50 Å (of which 2 O are now 2.77 to 3.55 Å away), and lies 1.0 Å off the site, and one O atom has moved 1.4 Å towards the defect's site, and two O have formed a bond of 1.30 Å. At a charge of +4, with two unpaired electrons and 83% of the atoms' spin on three O, it has 4 O at 1.78 to 1.84 Å, where La had 6 O at 2.42 to 2.50 Å (of which 2 O are now 2.95 to 3.16 Å away), and lies 1.1 Å off the site, and one O atom has moved 2.0 Å off its site, and two O have formed a bond of 1.32 Å.", "At a charge of −4 it can rearrange, but the best such structure that was found misses being stable by 0.34 eV where it comes nearest: it has 2 O at 2.23 to 2.29 Å, where La had 6 O at 2.42 to 2.50 Å (of which 4 O are now 3.22 to 4.35 Å away), and lies 1.6 Å off the site, and one O atom has moved 0.8 Å away from the defect's site.", "The defect's own relaxation in HSE06 gained 0.90 eV at +4, 0.12 eV at +3, 0.49 eV at +2, 0.08 eV at +1, 0.03 eV at 0, 0.02 eV at −1, 0.02 eV at −2, 0.02 eV at −3 and 0.03 eV at −4.", "At a charge of −1 the defect can capture an electron from the conduction-band bottom, which frees 2.69 eV. The atoms then rearrange, by 15.1 amu^½ Å in mass-weighted distance, and give 1.75 eV to phonons, so the emission peaks at 0.94 eV. Of that relaxation, 0.36 eV is the correction for the cell's size, mostly for the ions' polarisation beyond it. The motion and its forces are only those within the cell. An atom moves by 1.5 Å or more, even to the nearest copy of the final structure. Any error in HSE06's gap passes into these energies. So this capture's relaxation probably includes a step from one well to another, which one pair of parabolas doesn't describe, and no phonon energy, Huang–Rhys factor, barrier or width is given. This isn't the light of a transition within Cu's own d or f shells, which wasn't calculated. This hybrid's light, as it's calculated here, wasn't checked against measurement.", "Where Cu has a partly filled d or f shell, its levels are less sure, since its starting structures and spins come from semilocal functionals, and a hybrid too can misplace such a shell. Much of the conduction-band bottom lies on La, whose 4f levels r²SCAN misplaces, so the defect's levels are less sure than usual. No sure result came of the search for a distortion that traps a hole at a charge of −4, so a lower state at a charge of −3 may have been missed.", "The levels on the other site are only for information, and are from r²SCAN's energies, counted from HSE06's valence-band top. On La1 it costs 0.25 eV more in mid-gap, and has (+3/+2) at 0.47 eV; (+2/0) at 1.05 eV; (0/−1) at 1.17 eV; (−1/−2) at 2.40 eV; (−2/−3) at 4.84 eV.", "HSE06 often makes so wide a gap too narrow, by a few tenths of an eV or, in the widest, by over 2 eV, so levels may lie further from one edge or both than is given, and one just inside the true gap may be missed.", "The search can miss holes that are trapped on separate anions, and the hybrid was given a further start for them only where its notes say so, on one choice of atoms. So a state with several holes may lie lower than any here, by some tenths of an eV or more, which would move or add levels on the valence band's side.", "At a charge of +2, some of the holes are in a bond between the host's own O atoms. In HSE06 the lowest such bond that we found in the perfect crystal, calculated likewise, has its own level (+2/0) 0.59 eV above the valence-band top.", "No charge more positive than +4 was calculated, though it may reach one, so a level may be missing, and the formation energy too high.", "Only the nearest neighbours are listed, so longer bonds may be left out."], "on DD-RSH-CAM": ["Our DFT code then relaxed the perfect cell and twelve of the defect's structures in DD-RSH-CAM, on the same lattice. The perfect cell's atoms moved by up to 0.01 Å, which gained 0.02 eV, and the defect's structures were given the same moves beforehand. The valence-band top and the gap of 6.22 eV are DD-RSH-CAM's by our DFT code for the crystal's own cell, whose atoms were relaxed likewise, but on a k-mesh and with its symmetry kept. That widened the gap by 0.03 eV. DD-RSH-CAM's share of exact exchange falls from 100% at short range to 25% at long range, which is the inverse of the crystal's electronic permittivity, and is half way between at 0.4 Å.", "At each structure's end our DFT code searched for a lower electronic state, with the net spin free. The atoms were held in that search, so it can miss a state that is lower only once they have moved. At a charge of 0 the state that counts is that search's, with opposed moments and no net spin, and lies 0.26 eV below the state with no net spin from which the search began, which is part of its gain on relaxing.", "Its levels in DD-RSH-CAM aren't settled, since not every run finished soundly.", "Counting from the valence-band top, the study from r²SCAN's energies, in HSE06's gap of 4.9 eV, has (+4/+3) at 0.39 eV; (+3/+2) at 0.69 eV; (+2/+1) at 0.72 eV; (+1/0) at 0.78 eV; (0/−1) at 1.75 eV; (−1/−2) at 2.17 eV. That puts (+4/+3) 4.53 eV, (+3/+2) 4.24 eV, (+2/+1) 4.21 eV, (+1/0) 4.15 eV, (0/−1) 3.18 eV and (−1/−2) 2.76 eV below HSE06's conduction-band bottom. Not all of that study's levels are settled.", "These further numbers aren't settled. By DD-RSH-CAM's own states, at +3, +2, 0, −1, −2, −3 and −4, (+3/+2) lies 1.14 eV above the valence-band top, (+2/−1) lies 2.19 eV above the valence-band top, (−1/−2) lies 2.00 eV below the conduction-band bottom, (−2/−3) lies 0.17 eV below the conduction-band bottom and (−3/−4) lies 0.14 eV below the conduction-band bottom."]}, "run_times": ["HSE06 single point, with a search for lower states, in our DFT code (80 atoms): 20 s on one H100.", "HSE06 relaxation, with a search for lower states, in our DFT code (80 atoms): 20 s on one H100.", "HSE06 band edges of the host in our DFT code (40 atoms): 65 s on 16 vCPUs (Intel Xeon).", "HSE06 relaxation of the host's own cell in our DFT code (40 atoms): 213 s on 8 vCPUs (Intel Xeon).", "HSE06 band edges of the host in our DFT code (40 atoms): 107 s on 8 vCPUs (AMD EPYC).", "HSE06 relaxation, with a search for lower states, in our DFT code, 13 runs (80 atoms): 846 to 46,406 s each on 8 vCPUs (AMD EPYC, Intel Xeon).", "DD-RSH-CAM single point, with a search for lower states, in our DFT code (80 atoms): 868 s on 8 vCPUs (AMD EPYC).", "DD-RSH-CAM relaxation, with a search for lower states, in our DFT code, 9 runs (80 atoms): 792 to 24,489 s each on 8 vCPUs (AMD EPYC, Intel Xeon).", "DD-RSH-CAM band edges of the host in our DFT code (40 atoms): 56 s on 16 vCPUs (AMD EPYC).", "DD-RSH-CAM relaxation of the host's own cell in our DFT code (40 atoms): 200 s on 8 vCPUs (AMD EPYC).", "DD-RSH-CAM band edges of the host in our DFT code (40 atoms): 292 s on 8 vCPUs (Intel Xeon).", "DD-RSH-CAM relaxation, with a search for lower states, in our DFT code, which ended unfinished, 4 runs: 21,605 to 21,852 s each on 8 vCPUs (AMD EPYC, Intel Xeon).", "HSE06 single point, with a search for lower states, in our DFT code (80 atoms): 265 s on 8 vCPUs (AMD EPYC).", "HSE06 single point of a reference in our DFT code, 2 runs (1 to 4 atoms): 38 to 67 s each on 8 vCPUs (AMD EPYC).", "r²SCAN single point, with a search for lower states, in our DFT code, 8 runs (80 atoms): 114 to 422 s each on 8 vCPUs (AMD EPYC).", "r²SCAN single point of a reference in our DFT code, 2 runs (1 to 4 atoms): 4 to 5 s each on 8 vCPUs (AMD EPYC).", "G₀W₀ of the host in our DFT code (40 atoms): 53 s on 16 vCPUs (AMD EPYC).", "G₀W₀ of a doped supercell in our DFT code, 2 runs (80 atoms): 172 to 183 s each on 16 vCPUs (AMD EPYC)."]}